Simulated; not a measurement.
{"material": "amorphous TiO₂", "defect": "interstitial B", "method": "These results are calculated by density functional theory, in the hybrid HSE06 unless a key names another functional. The film is modelled by 6 periodic cells, with no surface, which were chosen from 8 for a low energy and a wide gap. First the learned potential PET-MAD-S 1.6 quenched them from the melt at about 50 K/ps, with springs to keep hot anions from pairing. r²SCAN then aged each by keeping whichever of over 100 local disturbances lowered it, and r²SCAN+rVV10 relaxed it to zero stress. Plain r²SCAN then relaxed its atoms once more. Each site is a random hollow of a cell. The film only relaxes about the defect, and isn't melted or annealed with it, so an impurity that was there during growth may be bonded otherwise. The search can move the defect by a bond or more, and to another place at each charge. Our plane-wave PAW DFT code relaxed each charge at fixed volume and spin, first in r²SCAN (500 eV) from distorted starts and from the neighbouring charges' structures, and then in HSE06 (450 eV) from the best of those, at Γ. Spin–orbit coupling and zero-point motion are left out. Charged cells have Kumagai and Oba's correction, and vertical levels that of Gake et al., both in our own code, with the film's dielectric constants from perturbation theory in r²SCAN, at Γ in one to three of its cells. A carrier that is trapped away from the defect gets a point charge of its own, even in a neutral cell. Where such a neutral has one pair and no spin, the defect's point charge is shifted by the dipole of the ions' moves. With a distant carrier the correction is rough, and can be off by more than the error stated below.", "known_error": "In our tests, mostly on vacancies, H and main-group guests in oxides and nitrides, a site's thermodynamic level in HSE06 moved by 0.05 eV in VASP at the same structures (root mean square), by 0.2 in a cell four times as large, and by 0.2 with 60% more starts, which moved a mean of six sites by 0.1. Most hardly moved, and a few by 1 eV or more. Those starts moved HSE06's vertical levels by 0.4 eV, and formation energies in both HSE06 and r²SCAN by 0.2, apart from two sites in Si₃N₄. Where we compared them, HSE06's gaps of such cells lay from about 1.5 eV under measured ones (SiO₂ and AlN) to about 1 over (Nb₂O₅), so whether a level near an edge is in a real film's gap isn't settled.", "check_against_measurements": "In HSE06, eleven vertical levels in amorphous oxides were 0.9 eV from measured absorption, photoemission and detrapping energies (root mean square), which misses our bar of 0.6, though an absorption also has the attraction that these leave out. The error in a change was 1.2 eV, against 2.1 for predicting none. HSE06's thermodynamic levels in two silicate glasses failed against redox potentials in melts: under 80% of pairs were in order, and changes were worse than predicting none. A melt compensates each charge and these cells don't, and the errors follow the defect's charge, by about 1 eV for each unit.", "definitions": "A level is the Fermi level at which two relaxed charges are equal in energy, whatever barrier lies between them. A vertical level keeps the atoms of its first charge, and has no attraction between electron and hole. Each method's edges are its own highest filled and lowest empty levels of the same cell with nothing added. They can be tail states, and they and the film's own traps can lie on the miscoordinated atoms that a fast quench leaves. U is the level at which a charge gains an electron less that at which it loses one. It is given only at sites where every carrier is on or beside the defect, and the spin on the B changes in both steps with no bond between anions made or broken, so its mean needn't be the difference of the mean levels. A carrier counts as spread if under about half of it lies in a sphere of 15 atoms' volume. So small a cell can't hold a shallow, hydrogen-like state. A state with no unpaired electron is spin-restricted. Each method has its own state of each charge, which is the lowest that it found before any correction, except that one with a spread carrier has to be 0.7 eV lower to count, and one with a carrier trapped elsewhere 0.5 eV. Charges that weren't tried can be lower, as the film itself can trap further carriers. A bond is any contact within 0.45 Å of the covalent radii's sum that no third atom bridges at over 80°. But two cations, or two anions, that have two N or O neighbours in common count as bonded only if they share a filled orbital near the gap. Formation energies have the Fermi level at the method's own valence edge, and exchange atoms with α-rhombohedral B. They leave out what the glass itself gained, where undoing the defect shows a gain. If the B held all the change, its formal valence would be the charge. An atom's spin or share is that in its Voronoi cell. Where a state lists contacts between the film's cations, two that have an N or O neighbour in common appear only if they share a filled orbital near the gap. A real bond can be missing from that list.", "charges_tried": ["+3", "+2", "+1"], "site": "4 of 6", "place_angstrom": [7.2, 9.15, 7.05], "the_host_cells_atoms_by_number_of_bonds_in_r2scan": {"O": {"2": 16, "3": 46, "4": 10}, "Ti": {"4": 2, "5": 7, "6": 22, "7": 5}}, "structure_before_relaxing_made_from_the_r2scan_host": {"lattice_angstrom": [[10.589, 0.21, 0.247], [0.209, 10.843, 0.093], [0.248, 0.098, 10.787]], "positions_angstrom": {"O1": [4.36, 4.48, 0.69], "O2": [4.4, 3.55, 3.91], "O3": [6.6, 5.68, 9.8], "O4": [8.26, 1.69, 6.59], "O5": [0.23, 1.23, 9.55], "O6": [7.53, 3.65, 0.26], "O7": [5.27, 7.75, 9.95], "O8": [6.3, 8.4, 4.4], "O9": [2.71, 1.0, 9.96], "O10": [9.65, 1.86, 1.42], "O11": [5.15, 6.38, 3.42], "O12": [9.17, 4.1, 5.79], "O13": [9.73, 1.47, 4.36], "O14": [2.16, 7.64, 7.29], "O15": [6.7, 1.44, 4.33], "O16": [5.92, 8.26, 1.43], "O17": [1.65, 4.91, 0.65], "O18": [1.21, 3.0, 5.16], "O19": [9.97, 8.36, 7.82], "O20": [5.02, 11.01, 8.32], "O21": [1.53, 2.36, 2.55], "O22": [9.52, 4.67, 0.93], "O23": [6.15, 6.33, 6.13], "O24": [5.36, 10.74, 5.59], "O25": [3.48, 8.51, 4.7], "O26": [8.58, 3.46, 3.26], "O27": [1.55, 10.95, 1.4], "O28": [8.72, 2.81, 9.04], "O29": [8.7, 8.13, 2.75], "O30": [2.65, 4.91, 3.05], "O31": [4.94, 8.17, 7.07], "O32": [1.84, 6.01, 9.26], "O33": [10.25, 10.26, 3.14], "O34": [4.23, 5.68, 8.46], "O35": [10.91, 2.48, 7.53], "O36": [5.1, 2.55, 6.89], "O37": [10.17, 9.68, 0.49], "O38": [9.34, 7.13, 9.93], "O39": [0.26, 6.91, 0.8], "O40": [6.67, 3.71, 5.25], "O41": [6.74, 1.2, 0.63], "O42": [2.88, 9.31, 10.65], "O43": [2.73, 1.71, 7.47], "O44": [11.11, 8.79, 5.41], "O45": [5.82, 2.89, 9.52], "O46": [7.45, 5.16, 7.65], "O47": [3.3, 1.69, 4.91], "O48": [8.9, 10.67, 8.82], "O49": [8.42, 9.99, 5.31], "O50": [7.3, 6.3, 1.31], "O51": [4.2, 1.84, 1.37], "O52": [4.95, 10.31, 0.23], "O53": [2.67, 10.22, 6.71], "O54": [0.58, 3.67, 9.79], "O55": [10.02, 5.3, 8.28], "O56": [1.89, 4.13, 7.5], "O57": [6.98, 10.3, 2.7], "O58": [10.8, 6.26, 3.55], "O59": [3.26, 3.32, 9.47], "O60": [7.68, 5.84, 3.73], "O61": [0.97, 5.72, 5.89], "O62": [1.43, 8.18, 2.59], "O63": [10.82, 11.07, 6.74], "O64": [1.62, 10.93, 4.31], "O65": [6.15, 3.85, 2.23], "O66": [8.93, 6.74, 6.02], "O67": [0.88, 9.55, 8.85], "O68": [3.35, 6.85, 1.35], "O69": [7.35, 7.69, 8.48], "O70": [3.64, 5.91, 5.79], "O71": [7.95, 9.17, 10.67], "O72": [3.68, 9.83, 2.31], "Ti73": [6.67, 10.25, 0.93], "Ti74": [4.72, 7.19, 5.14], "Ti75": [4.5, 4.93, 2.55], "Ti76": [3.33, 4.97, 10.17], "Ti77": [9.33, 1.34, 7.91], "Ti78": [10.54, 7.0, 5.12], "Ti79": [0.19, 1.1, 2.45], "Ti80": [3.29, 0.39, 0.86], "Ti81": [7.06, 7.41, 10.6], "Ti82": [7.59, 5.26, 5.56], "Ti83": [10.26, 8.7, 2.05], "Ti84": [9.67, 3.01, 10.75], "Ti85": [5.87, 6.61, 8.03], "Ti86": [2.47, 3.14, 3.86], "Ti87": [4.48, 9.92, 6.96], "Ti88": [1.69, 1.22, 5.97], "Ti89": [2.62, 5.83, 7.33], "Ti90": [1.63, 6.22, 1.99], "Ti91": [8.24, 2.57, 4.84], "Ti92": [4.11, 8.37, 0.59], "Ti93": [1.15, 9.03, 7.07], "Ti94": [7.24, 4.03, 9.18], "Ti95": [2.43, 9.41, 3.56], "Ti96": [5.74, 2.72, 0.76], "Ti97": [8.95, 6.79, 8.0], "Ti98": [1.48, 10.5, 10.35], "Ti99": [6.82, 10.24, 4.49], "Ti100": [10.8, 4.31, 6.84], "Ti101": [9.6, 9.2, 9.55], "Ti102": [10.9, 5.87, 10.48], "Ti103": [1.59, 2.42, 8.87], "Ti104": [5.2, 2.29, 5.07], "Ti105": [4.44, 1.93, 8.4], "Ti106": [7.01, 7.44, 2.92], "Ti107": [10.11, 10.49, 5.02], "Ti108": [7.96, 4.62, 2.05], "B109": [7.2, 9.15, 7.05]}}, "gap_in_hse06_ev": 4.23, "gap_in_r2scan_ev": 2.96, "levels": [{"charges": "+3/+2", "above_valence_edge_in_hse06_ev": 3.07, "below_conduction_edge_in_hse06_ev": 1.16, "above_valence_edge_in_r2scan_ev": 2.58, "notes_on_hse06": ["Here a carrier lies mainly on the film's atoms beyond the defect's first neighbours at charge +2, in a trap that the film has anyway or that the defect made."]}, {"charges": "+2/+1", "above_valence_edge_in_hse06_ev": 3.43, "below_conduction_edge_in_hse06_ev": 0.81, "above_valence_edge_in_r2scan_ev": 2.74, "notes_on_hse06": ["Here a carrier lies mainly on the film's atoms beyond the defect's first neighbours at charge +2 and +1, in a trap that the film has anyway or that the defect made."]}], "states_in_hse06": [{"charge": "+3", "unpaired_electrons": 0, "lowest_of_the_charges_tried_at_fermi_levels": "below 3.07 eV", "formation_energy_in_r2scan_ev": -8.28, "correction_included_in_hse06_ev": 0.56, "bonds_of_the_added_B": "O at 1.34, O at 1.42, O at 1.43 Å", "unpaired_electrons_tried_in_either_method": [0], "starts": {"HSE06": 1, "r²SCAN": 12}, "largest_force_ev_per_angstrom": 0.028, "relaxed_positions_of_atoms_that_moved_over_0.15_angstrom": {"O1": [4.49, 4.72, 0.59], "O3": [7.03, 6.16, 9.27], "O4": [8.4, 1.86, 6.59], "O5": [0.34, 1.1, 9.26], "O6": [7.52, 3.88, 0.16], "O7": [5.38, 7.93, 9.95], "O8": [6.36, 8.31, 4.55], "O9": [2.63, 1.04, 10.13], "O12": [9.31, 4.12, 5.55], "O14": [1.89, 7.55, 7.25], "O15": [6.72, 1.39, 4.59], "O16": [5.87, 8.39, 1.56], "O18": [1.28, 2.92, 4.85], "O19": [9.62, 8.62, 7.64], "O21": [1.87, 1.91, 2.38], "O23": [6.16, 6.27, 6.38], "O24": [5.27, 10.54, 5.66], "O25": [3.43, 8.33, 4.64], "O26": [8.51, 3.39, 3.15], "O27": [1.39, 10.73, 1.34], "O30": [2.69, 4.81, 2.94], "O31": [4.68, 8.21, 7.12], "O32": [2.03, 5.96, 9.26], "O35": [11.03, 2.42, 7.32], "O38": [8.81, 7.67, 9.89], "O41": [6.74, 1.35, 0.82], "O42": [2.87, 9.24, 10.5], "O45": [5.92, 2.99, 9.47], "O46": [7.95, 4.88, 7.55], "O48": [8.73, 10.83, 8.75], "O49": [8.4, 9.74, 5.83], "O50": [7.16, 6.36, 1.31], "O51": [4.19, 2.08, 1.31], "O52": [4.8, 10.49, 0.45], "O55": [10.08, 5.84, 8.87], "O57": [6.86, 10.35, 2.98], "O67": [0.71, 9.39, 8.88], "O68": [3.33, 6.99, 1.46], "O69": [7.37, 8.29, 7.61], "O71": [7.74, 9.54, 10.8], "O72": [3.5, 9.83, 2.3], "Ti73": [6.49, 10.44, 1.17], "Ti79": [0.18, 0.96, 2.4], "Ti80": [3.09, 0.66, 1.03], "Ti81": [7.09, 7.67, 10.76], "Ti84": [9.66, 3.16, 10.84], "Ti85": [5.58, 6.98, 8.21], "Ti86": [2.67, 2.96, 3.63], "Ti87": [4.4, 10.01, 7.12], "Ti88": [1.82, 1.13, 5.95], "Ti89": [2.46, 5.8, 7.33], "Ti92": [4.01, 8.55, 0.69], "Ti94": [7.39, 4.04, 9.11], "Ti97": [8.71, 6.66, 8.17], "Ti99": [6.76, 10.14, 4.71], "Ti100": [10.98, 4.08, 6.34], "Ti101": [9.38, 9.44, 9.66], "Ti102": [11.08, 5.79, 10.55], "Ti104": [5.32, 2.44, 5.09], "B109": [8.4, 8.92, 6.99]}}, {"charge": "+2", "unpaired_electrons": 1, "carriers": "some trapped elsewhere in the film", "lowest_of_the_charges_tried_at_fermi_levels": "above 3.07 eV and below 3.43 eV", "formation_energy_in_r2scan_ev": -5.7, "correction_included_in_hse06_ev": 0.38, "bonds_of_the_added_B": "O at 1.34, O at 1.41, O at 1.43 Å", "atoms_with_most_spin": [{"atom": "Ti88", "spin": 0.87, "from_the_added_atom_angstrom": 5.4, "bonds": "O at 2.03, O at 2.04, O at 2.08, O at 2.14, O at 2.18, O at 2.21, O at 2.26 Å"}], "other_minima": [{"uncorrected_energy_over_this_in_hse06_ev": 0.51, "unpaired_electrons": 1, "carriers": "on or beside the defect"}], "unpaired_electrons_tried_in_either_method": [1], "starts": {"HSE06": 3, "r²SCAN": 23}, "largest_force_ev_per_angstrom": 0.026, "relaxed_positions_of_atoms_that_moved_over_0.15_angstrom": {"O1": [4.49, 4.71, 0.58], "O2": [4.49, 3.68, 3.89], "O3": [7.02, 6.16, 9.27], "O4": [8.4, 1.87, 6.59], "O5": [0.37, 1.06, 9.21], "O6": [7.5, 3.89, 0.16], "O7": [5.37, 7.93, 9.95], "O8": [6.38, 8.32, 4.56], "O9": [2.61, 1.04, 10.2], "O10": [9.78, 1.86, 1.33], "O12": [9.36, 4.12, 5.52], "O14": [1.87, 7.54, 7.27], "O15": [6.74, 1.39, 4.59], "O16": [5.86, 8.4, 1.56], "O18": [1.41, 2.95, 4.82], "O19": [9.6, 8.62, 7.66], "O21": [1.82, 1.88, 2.36], "O23": [6.16, 6.26, 6.39], "O24": [5.27, 10.51, 5.67], "O25": [3.44, 8.33, 4.66], "O26": [8.51, 3.37, 3.12], "O27": [1.37, 10.67, 1.36], "O29": [8.63, 8.14, 2.62], "O30": [2.71, 4.81, 2.9], "O31": [4.68, 8.21, 7.13], "O32": [2.03, 5.96, 9.26], "O33": [10.09, 10.21, 3.19], "O35": [10.99, 2.47, 7.33], "O38": [8.79, 7.68, 9.9], "O41": [6.69, 1.38, 0.84], "O42": [2.87, 9.23, 10.48], "O46": [7.97, 4.87, 7.56], "O47": [3.54, 1.66, 4.74], "O48": [8.73, 10.84, 8.76], "O49": [8.39, 9.74, 5.84], "O50": [7.11, 6.36, 1.32], "O51": [4.16, 2.12, 1.46], "O52": [4.78, 10.53, 0.47], "O53": [2.58, 10.12, 6.83], "O55": [10.09, 5.86, 8.88], "O57": [6.84, 10.35, 2.98], "O64": [1.56, 10.76, 4.34], "O67": [0.69, 9.35, 8.91], "O68": [3.33, 6.99, 1.47], "O69": [7.35, 8.3, 7.61], "O71": [7.71, 9.55, 10.79], "O72": [3.5, 9.81, 2.3], "Ti73": [6.47, 10.45, 1.17], "Ti79": [0.15, 0.94, 2.39], "Ti80": [3.04, 0.67, 1.08], "Ti81": [7.07, 7.67, 10.76], "Ti82": [7.6, 5.34, 5.7], "Ti84": [9.64, 3.18, 10.85], "Ti85": [5.59, 6.97, 8.21], "Ti86": [2.77, 2.92, 3.57], "Ti87": [4.39, 10.01, 7.13], "Ti88": [1.81, 1.08, 5.86], "Ti89": [2.47, 5.81, 7.33], "Ti92": [3.99, 8.56, 0.69], "Ti95": [2.38, 9.24, 3.59], "Ti97": [8.71, 6.66, 8.18], "Ti99": [6.76, 10.16, 4.72], "Ti100": [11.03, 4.06, 6.29], "Ti101": [9.36, 9.44, 9.66], "Ti102": [11.08, 5.78, 10.55], "Ti103": [1.59, 2.42, 8.7], "Ti104": [5.31, 2.45, 5.06], "B109": [8.38, 8.91, 7.0]}}, {"charge": "+1", "unpaired_electrons": 2, "carriers": "some trapped elsewhere in the film", "lowest_of_the_charges_tried_at_fermi_levels": "above 3.43 eV", "formation_energy_in_r2scan_ev": -2.96, "correction_included_in_hse06_ev": 0.23, "bonds_of_the_added_B": "O at 1.35, O at 1.40, O at 1.42 Å", "atoms_with_most_spin": [{"atom": "Ti88", "spin": 0.88, "from_the_added_atom_angstrom": 5.4, "bonds": "O at 2.02, O at 2.04, O at 2.09, O at 2.17, O at 2.19, O at 2.23, O at 2.25 Å"}, {"atom": "Ti107", "spin": 0.83, "from_the_added_atom_angstrom": 3.1, "bonds": "O at 1.91, O at 1.95, O at 2.04, O at 2.05, O at 2.14, O at 2.19 Å"}], "other_minima": [{"uncorrected_energy_over_this_in_hse06_ev": 0.97, "unpaired_electrons": 0}, {"uncorrected_energy_over_this_in_hse06_ev": 1.31, "unpaired_electrons": 0}], "unpaired_electrons_tried_in_either_method": [0, 2], "starts": {"HSE06": 3, "r²SCAN": 32}, "largest_force_ev_per_angstrom": 0.043, "relaxed_positions_of_atoms_that_moved_over_0.15_angstrom": {"O1": [4.48, 4.72, 0.57], "O2": [4.5, 3.69, 3.89], "O3": [7.02, 6.13, 9.29], "O4": [8.4, 1.86, 6.58], "O5": [0.4, 1.04, 9.19], "O6": [7.5, 3.89, 0.17], "O7": [5.38, 7.93, 9.97], "O8": [6.37, 8.32, 4.57], "O9": [2.66, 1.03, 10.17], "O10": [9.78, 1.87, 1.33], "O12": [9.36, 4.13, 5.52], "O14": [1.9, 7.54, 7.28], "O15": [6.74, 1.39, 4.59], "O16": [5.87, 8.41, 1.58], "O18": [1.43, 2.96, 4.82], "O19": [9.57, 8.6, 7.69], "O21": [1.84, 1.88, 2.35], "O23": [6.16, 6.26, 6.4], "O24": [5.27, 10.51, 5.68], "O25": [3.45, 8.33, 4.67], "O26": [8.46, 3.4, 3.11], "O27": [1.4, 10.7, 1.32], "O30": [2.71, 4.81, 2.9], "O31": [4.69, 8.21, 7.14], "O32": [2.02, 5.95, 9.26], "O35": [10.98, 2.48, 7.33], "O38": [8.8, 7.65, 9.93], "O41": [6.69, 1.37, 0.87], "O42": [2.89, 9.21, 10.48], "O44": [11.01, 8.64, 5.43], "O46": [7.96, 4.84, 7.57], "O47": [3.56, 1.66, 4.74], "O48": [8.74, 10.84, 8.78], "O49": [8.3, 9.7, 5.91], "O50": [7.1, 6.37, 1.33], "O51": [4.16, 2.13, 1.46], "O52": [4.8, 10.52, 0.5], "O53": [2.57, 10.11, 6.83], "O55": [10.08, 5.83, 8.9], "O57": [6.9, 10.32, 2.99], "O64": [1.59, 10.77, 4.33], "O65": [6.14, 3.99, 2.2], "O67": [0.7, 9.32, 8.91], "O68": [3.35, 6.98, 1.5], "O69": [7.33, 8.25, 7.7], "O71": [7.73, 9.55, 10.82], "O72": [3.49, 9.8, 2.3], "Ti73": [6.49, 10.45, 1.2], "Ti75": [4.52, 5.08, 2.48], "Ti79": [0.15, 0.95, 2.4], "Ti80": [3.05, 0.67, 1.07], "Ti81": [7.08, 7.67, 10.77], "Ti82": [7.59, 5.32, 5.7], "Ti84": [9.64, 3.19, 10.86], "Ti85": [5.6, 6.97, 8.22], "Ti86": [2.79, 2.91, 3.57], "Ti87": [4.38, 10.0, 7.13], "Ti88": [1.8, 1.06, 5.84], "Ti92": [4.0, 8.56, 0.71], "Ti93": [1.01, 9.01, 7.11], "Ti94": [7.38, 3.99, 9.13], "Ti95": [2.38, 9.25, 3.61], "Ti97": [8.7, 6.63, 8.21], "Ti99": [6.78, 10.18, 4.76], "Ti100": [11.04, 4.05, 6.29], "Ti101": [9.37, 9.43, 9.66], "Ti102": [11.08, 5.78, 10.57], "Ti103": [1.6, 2.43, 8.69], "Ti104": [5.32, 2.46, 5.07], "Ti108": [7.93, 4.74, 2.15], "B109": [8.34, 8.88, 7.05]}}]}